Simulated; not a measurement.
{"formula": "EuAtCl", "space_group": "Pnma", "property": "Mössbauer parameters", "of": {"nucleus": "151Eu"}, "method": {"name": "r²SCAN+rVV10", "program": "dft", "known_error": "In our tests its isomer shifts missed 26 measured ones by 1.3 mm/s on average, of a range of 14."}, "notes": ["The parameters are for atoms at rest. Velocities are for the γ ray of 21.54 keV. The coupling is eQVzz, for the ground level's tabulated quadrupole moment Q of +903 mb (Stone, IAEA, INDC(NDS)-0833, 2021).", "The isomer shift is against EuF₃, from the density at the nucleus by a straight line that is fitted to the measured shifts of 26 sites. It spreads the shifts of Eu(II) about half as widely again as they are measured. For Eu(III) it has held only in oxides and a fluoride. Beside Cl and Br, r²SCAN left that ion partly divalent, and its shift 4 mm/s too low. We haven't compared this nucleus's calculated couplings with measured ones.", "Spin–orbit coupling is left out, which can move the gradients at and beside Eu and At. In our tests it moved some heavy elements' by next to nothing, and Bi's in Bi₂Se₃ by over half.", "The gradients are those of the magnetic state, whose order, uneven filling of the orbitals or slight distortion can give a site a gradient or an asymmetry that the structure's symmetry forbids.", "The line was fitted to shifts from −13.6 to +0.8 mm/s, so one outside that range may be further off.", "The remaining notes are on the crystal's structure and ground state.", "Nearly all the compounds of At from which the hull is built are copies of like elements' compounds, so a missing competing phase is likelier than usual.", "r²SCAN can make the volume of a compound of divalent Eu 5% too small. Spin–orbit coupling, left out unless a result names it, is strong in At. In our r²SCAN tests it raised four astatides' formation energies by 0.2 eV per At atom, lowered KAtF₄'s by as much, and narrowed the astatides' gaps by up to 0.9 eV.", "r²SCAN puts europium's filled 4f states too high, so the real gap may be much wider than r²SCAN's.", "The ground state's two gaps alone don't show whether spin–orbit coupling has inverted the bands.", "With spin–orbit coupling a gap in r²SCAN+rVV10 is usually too narrow, unless the bands are inverted, so it needn't be nearer the real one than the gap without.", "r²SCAN+rVV10 can choose the wrong magnetic order, or give one to a crystal that really has none."], "structure": {"cell": {"a": 8.271, "b": 4.696, "c": 9.632}, "sites": [["Eu", "4c", 0.2094, 0.25, 0.1171], ["At", "4c", 0.4754, 0.25, 0.8309], ["Cl", "4c", 0.3569, 0.25, 0.4376]], "relaxed_in": "r²SCAN+rVV10", "starting_structure": "a guess, made by putting other elements into another crystal's structure, with its cell estimated from like compounds, by learned potentials and a fit to DFT's volumes"}, "values": {"sites": {"Eu": {"isomer_shift_mm_per_s": -14.5, "quadrupole_coupling_mm_per_s": 4.01, "Vzz_1e21_V_per_m2": 3.19, "asymmetry": 0.52, "Vzz_axis": "at 60° to its shortest bond (to Cl)"}}}, "ground_state": {"method": "r²SCAN+rVV10", "program": "dft", "energy_above_hull_meV_per_atom": 0, "magnetic_order": "ferromagnetic"}, "notes_on_the_results": {"notes": ["No hyperfine field is given, since in our tests at Eu and Gd its contact part was 3 to 8 times the whole measured field."]}, "run_times": {"this_property": ["r²SCAN+rVV10 single point with electric field gradients (12 atoms, 112 k-points, spin-polarised): 54 s on 16 vCPUs (Intel Xeon)."]}}